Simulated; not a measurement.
{"formula": "C10H13ClN2O4", "space_group": "P2_1", "property": "effective masses", "method": {"name": "r²SCAN+rVV10 without spin–orbit coupling or phonons, as the bare bands' conductivity masses, averaged over each edge's carriers at 300 K", "program": "The DFT code and BoltzTraP2 26.3.1"}, "notes": ["A carrier's mass is the harmonic mean over directions.", "The distance to the next band is the least at one k-point, among the states within 0.1 eV of the edge.", "A density-of-states mass gives the effective density of states at 300 K, and can lie under the conductivity mass where a band isn't parabolic.", "Values are capped at 50 mₑ. A heavier mass is only rough, and the interpolation's noise can make it far too light.", "Coordinates of k are in the reciprocal axes of the conventional cell.", "The remaining notes are on the crystal's structure and ground state.", "In a crystal of molecules, the gap in r²SCAN+rVV10 was typically 35 to 45% narrower than by G₀W₀ in our tests."], "caution": "Some of these results are doubtful; see the notes after them.", "values": {"electron_mass_mₑ": 11, "electron_masses_by_direction_mₑ": {"along b": 5.4, "along a": 12, "normal to the ab plane": "over 50"}, "electron_density_of_states_mass_mₑ": 8.0, "effective_density_of_conduction_states_at_300_K_per_cm3": 5.6e+20, "conduction_bottom_at": "Γ", "distance_to_the_next_conduction_band_eV": 0.02, "hole_mass_mₑ": 7.2, "hole_masses_by_direction_mₑ": {"along b": 3.3, "along a": 9.2, "normal to the ab plane": "over 50"}, "hole_density_of_states_mass_mₑ": 6.5, "effective_density_of_valence_states_at_300_K_per_cm3": 4.2e+20, "valence_top_at": "zone-boundary point k = (0, 0, 0.5)", "distance_to_the_next_valence_band_eV": 0.0}, "structure": {"cell": {"a": 4.719, "b": 8.148, "c": 15.039, "beta": 97.14}, "sites": [["C", "2a", 0.0117, 0, 0.2859], ["C", "2a", 0.0082, 0.5933, 0.5627], ["C", "2a", 0.0663, 0.5951, 0.875], ["C", "2a", 0.1051, 0.1047, 0.357], ["C", "2a", 0.103, 0.7748, 0.8531], ["C", "2a", 0.1366, 0.0113, 0.1993], ["C", "2a", 0.1997, 0.3837, 0.7041], ["C", "2a", 0.2179, 0.4766, 0.5547], ["C", "2a", 0.3172, 0.3711, 0.6245], ["C", "2a", 0.3411, 0.9594, 0.7684], ["H", "2a", 0.0613, 0.1716, 0.4938], ["H", "2a", 0.147, 0.9701, 0.0308], ["H", "2a", 0.1086, 0.6038, 0.0129], ["H", "2a", 0.1798, 0.8881, 0.1754], ["H", "2a", 0.1409, 1.0007, 0.7311], ["H", "2a", 0.2087, 0.1709, 0.0321], ["H", "2a", 0.2706, 0.1943, 0.3497], ["H", "2a", 0.2731, 0.3035, 0.7599], ["H", "2a", 0.2716, 0.5318, 0.8834], ["H", "2a", 0.3385, 0.0784, 0.2087], ["H", "2a", 0.4051, 0.0396, 0.8253], ["H", "2a", 0.4811, 0.2816, 0.6157], ["H", "2a", 0.5071, 0.9516, 0.7246], ["O", "2a", 0.047, 0.3831, 0.1235], ["O", "2a", 0.2327, 0.5505, 0.4072], ["O", "2a", 0.3057, 0.7938, 0.8004], ["O", "2a", 0.4698, 0.8653, 0.5352], ["N", "2a", 0.0528, 0.0831, 0.0388], ["N", "2a", 0.335, 0.4635, 0.4701], ["Cl", "2a", 0.4807, 0.7764, 0.0479]], "relaxed_in": "r²SCAN+rVV10", "starting_structure": "a measured one from the Crystallography Open Database"}, "ground_state": {"method": "r²SCAN+rVV10", "program": "dft", "energy_above_hull_meV_per_atom": 299, "magnetic_order": "none"}, "notes_on_the_results": {"notes": ["Electrons, whose edge lies at Γ: 5.40 mₑ along b, 12.3 along a and 1400 normal to the ab plane, with a harmonic mean of 11.2. Their density-of-states mass, with all bands and valleys, is 7.96 mₑ. At the edge's own wavevector, the next band lies 0.24 eV higher. Among the states within 0.1 eV of the edge, that vertical distance falls to about 0.02 eV.", "The valence band comes within 0.02 eV of its top at Γ too.", "Holes, whose edge lies at the zone-boundary point k = (0, 0, 0.5): 3.27 mₑ along b, 9.23 along a and 320 normal to the ab plane, with a harmonic mean of 7.19. Their band comes within 0.02 eV of that edge at Γ, where the gap counts as direct. Their density-of-states mass, with all bands and valleys, is 6.50 mₑ. At the edge's own wavevector, the next band lies 0.22 eV lower. Among the states within 0.1 eV of the edge, that vertical distance falls to zero.", "HSE06 puts the valence top near k = (0.49, 0.22, −0.52), so the holes' masses may differ from these.", "The remaining notes are on the crystal's structure and ground state.", "Its volume ends 6% smaller than in the measured structure from which it began. The calculation leaves out thermal and zero-point expansion."], "on_the_method": {"known_error": "We have no test on crystals of molecules or on bands as narrow as its electrons' and holes', whose masses depend strongly on the functional, and whose real carriers often hop as small polarons."}}, "run_times": {"this_property": ["r²SCAN+rVV10 single point with band energies, 6 runs (60 atoms, 16 k-points): from 5 s (bands at 2 k-points) to 4.4 min (bands at 320 k-points) on 16 vCPUs, summing to 10 min.", "BoltzTraP2, band interpolation and Boltzmann transport (60 atoms, 9 bands, 387 irreducible k-points): 3 s on 4 vCPUs (AMD EPYC).", "Together these used 2.7 vCPU-hours."]}}